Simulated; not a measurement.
{"formula": "Ni3Pt5", "space_group": "P4/mmm", "property": "magnetic moments under pressure", "method": {"name": "r²SCAN, from cells of slightly less and more volume with the shape and atoms relaxed, at 0 K", "program": "dft", "known_error": "In our tests of r²SCAN on three strongly magnetic metals, the net moment's fall with pressure was within 12% of the measured one in two of them, but three times too small in YFe₂, and in 29 crystals whose d ln m/d ln V was 1 or more, another meta-GGA found no magnetic order in half, and typically differed by a factor of two in the rest."}, "notes": ["The values leave out spin–orbit coupling.", "The remaining notes are on the crystal's structure and ground state.", "r²SCAN can give a metal moments that are too large, or that the real one lacks, and can choose the wrong order."], "values": {"log_moment_slope_with_log_volume": 0.71, "hydrostatic_bulk_modulus_GPa": 241}, "structure": {"cell": {"a": 2.731, "c": 14.679}, "sites": [["Ni", "1a", 0, 0, 0], ["Ni", "2h", 0.5, 0.5, 0.3791], ["Pt", "1b", 0, 0, 0.5], ["Pt", "2g", 0, 0, 0.2606], ["Pt", "2h", 0.5, 0.5, 0.1187]], "relaxed_in": "r²SCAN", "starting_structure": "a calculated one from the Alexandria database"}, "ground_state": {"method": "r²SCAN", "program": "dft", "energy_above_hull_meV_per_atom": 1, "magnetic_order": "ferromagnetic"}, "notes_on_the_results": {"notes": ["With 2% less and more volume (steps of 0.02 in ln V), and the shape and atoms relaxed, in the same magnetic order, the pressure changes by +5.08 and −4.57 GPa, which is a bulk modulus of 241 GPa. Each 1% of volume changes a by 0.29% and c by 0.41%.", "The integral of the spin density's size, which is 0.66 μB per atom, changes by −1.41% when squeezed and by +1.44% when stretched, so d ln m/d ln V is 0.71. The net moment changes by −0.052 and +0.055 μB per formula unit."]}, "run_times": {"this_property": ["r²SCAN relaxation in a fixed cell, 5 runs (8 atoms, 784 k-points, spin-polarised): from 15 s (1 step) to 27 s (3 steps) on 16 vCPUs (AMD EPYC), summing to 1.7 min."]}}